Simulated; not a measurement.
{"formula": "GeSi", "crystal": "ordered SiGe", "space_group": "F-43m", "property": "how much a point defect lowers the lattice thermal conductivity", "of": {"defect": "Zn between the atoms", "charge": 0, "unpaired_electrons": 0, "masses_amu": {"Zn": 65.4}, "1e20_per_cm3_as_percent_of_the_atoms": 0.21}, "series": ["Defects between the atoms in ordered SiGe, at a charge of 0, as scatterers of heat", "Zn between the atoms in ordered SiGe, at each charge, as a scatterer of heat", "Zn between the atoms in different crystals, at a charge of 0, as a scatterer of heat"], "method": {"programs": "VASP 6.6.1 for the forces, phono3py 4.13 for three-phonon scattering and the Boltzmann equation, FourPhonon 1.3 for four-phonon scattering, and our own scripts for the sum over the three lowest branches, isotope scattering (by Tamura's formula), relaxations, force constants and T-matrix", "steps": ["The defect's spin and starting structure were taken from a separate search of ours in VASP, among several structures.", "It was relaxed in r²SCAN in supercells of 64 and 216 sites, and from r²SCAN's structure in HSE06 and in PBEsol in 64, each at that method's own lattice constants. Since one k-point can distort a defect in the small supercell, r²SCAN relaxed it there with 4 symmetric ones, and the force that one alone then leaves was taken out of the other two methods' relaxations. Its distances and stretching constants are given for the large supercell in r²SCAN, and for the small one in the other two.", "In each of those, force constants were calculated for the guest and its first neighbours, and for any far-moved or spin-bearing atoms and their neighbours, by moves of ±0.02 Å, with symmetry used for equivalent atoms. HSE06 and PBEsol take the change from the small supercell to the large one from r²SCAN. Further out, to about 11 Å, the change in the force constants comes from the defect's strain and the pure crystal's third-order constants.", "Each phonon's rate of scattering is the T-matrix's, which holds to all orders for one defect in an endless crystal (after Mingo and others, 2010). It's averaged over the defect's orientations, multiplied by the concentration, and added to the phonon's other rates. A rate that is given for a frequency is a weighted mean over the phonons within about 12% of it, each scaled to it as the fourth power (or within about 20% and as the square, for the pure crystal's). So near a sharp resonance it can be far from the rate at that very frequency. Mass and bonds interfere, so their separate parts don't add up to the whole. A resonance here is a frequency at which one scattering channel's phase shift rises through an odd multiple of π/2, where that channel scatters as strongly as it can. It may be sharp or very broad, and is counted only if the shift goes on by at least 0.1π before it falls back. The shifts are found with the crystal's spectrum smoothed over about 0.2% of its highest frequency, so a resonance that needs a sharper feature of that spectrum, such as a flat band's edge, isn't counted. In 200 tests on coarser grids of frequencies and wavevectors, 96% gave the same result within 3%. In the others the lowest resonance moved by up to 60%, or was found on only one grid.", "The pure crystal was relaxed in each method, at 0 K and with no thermal expansion. HSE06's was relaxed in r²SCAN with the hybrid's change in the forces and stress added, as found in a supercell of 64 atoms.", "Its harmonic force constants come from moving each atom by ±0.02 Å, in r²SCAN in a supercell of 216 atoms. HSE06's and PBEsol's are those, plus the method's own difference from r²SCAN in 64 atoms. Each supercell has one k-point, away from Γ, and a cutoff of 420 eV. The host's Ge has its d shell in the PAW core. The dipoles' long-range part has VASP's Born charges in PBEsol, and the electronic permittivity in r²SCAN from our DFT code.", "Its third- and fourth-order constants were fitted to the forces in small, randomly shaken supercells, in r²SCAN and in PBEsol. HSE06 has no fit of its own. It takes r²SCAN's, with the third order multiplied by 1.01, the ratio of the two methods' cubic forces in one shaken supercell.", "The conductivity is the lattice's alone, with three-phonon, four-phonon and natural isotope scattering, and is a mean over directions unless one is named. Relaxation times were summed over a mesh of 29,791 wavevectors, except in the three lowest branches, which our own script summed over 6,000 distinct ones that crowd towards Γ. There the three- and four-phonon rates are interpolated, with the three-phonon ones near Γ calculated on meshes two and four times as fine. For longer waves than were calculated, both are taken to fall as the square of the frequency. What the full solution of the Boltzmann equation adds to the relaxation times' result was taken from a mesh of 9,261 wavevectors, and the tunnelling between branches was added."], "known_error": "This method missed our pass mark against measurements at 300 K. For 11 impurities that give few free carriers, r²SCAN's added thermal resistivity is typically off by a factor of 1.6, either way, where the mark was 1.5. The worst three are off by 2.5 to 3, and the conductivity itself typically by 22%. Of 21 pairs of their samples that differ clearly, 15 are in the right order. A twelfth impurity gave no result. No interstitial is in that check. The change in the force constants is cut off beyond the nearest atoms, in every method alike. Against r²SCAN's own forces for a frozen sound wave, on ten dopants, that put the bonds' part of the scattering off by about 10% in the middle of the acoustic band, and by a typical factor of 1.5 (2.7 at worst) at the lowest frequencies tested, either way. Against published calculations of 12 defects, r²SCAN's added resistivity is within 40% for nine. For three shallow dopants it's about two to four times smaller than theirs, which we haven't explained."}, "results": {"r²SCAN": {"mean_conductivity_at_300_K_W_per_m_K": {"pure": 128, "1e17 per cm³": 127, "1e18 per cm³": 122, "1e19 per cm³": 95.7, "1e20 per cm³": 50.1, "1e21 per cm³": 20.8}, "defects_per_cm3_that_lower_it_by": {"a tenth": 2.4e+18, "half": 4.9e+19}, "with_1e20_defects_per_cm3": {"fall_at_300_K_percent": 61, "added_thermal_resistivity_at_300_K_m_K_per_kW": 12, "conductivity_at_300_K_with_part_of_the_scattering_W_per_m_K": {"the change of the bonds alone, as if the guest had no mass": 76.0}, "other_conductivities_W_per_m_K": {"at 200 K": {"pure": 194, "with_defects": 71.6}, "at 400 K": {"pure": 95.0, "with_defects": 40.3}, "at 600 K": {"pure": 61.1, "with_defects": 29.9}, "with boundaries that limit free paths to 20 nm, at 300 K": {"pure": 10.5, "with_defects": 7.75}, "with boundaries that limit free paths to 100 nm, at 300 K": {"pure": 29.5, "with_defects": 15.5}, "with boundaries that limit free paths to 1000 nm, at 300 K": {"pure": 73.1, "with_defects": 27.2}}, "below_which_half_of_the_heat_is_carried_by_relaxation_times_at_300_K": {"frequency_THz": {"pure": 2.1}, "free_path_nm": {"pure": 780}}, "mean_scattering_rates_of_phonons_at_300_K_per_ns": {"0.5 THz": {"by_the_defects": 0.019, "by_their_bonds_alone": 0.01, "in_the_pure_crystal": 0.74}, "1 THz": {"by_the_defects": 0.41, "by_their_bonds_alone": 0.16, "in_the_pure_crystal": 1.9}, "1.5 THz": {"by_the_defects": 4.1, "by_their_bonds_alone": 0.92, "in_the_pure_crystal": 2.6}, "2 THz": {"by_the_defects": 71, "by_their_bonds_alone": 5.0, "in_the_pure_crystal": 4.0}, "3 THz": {"by_the_defects": 75, "by_their_bonds_alone": 42, "in_the_pure_crystal": 22}, "4 THz": {"by_the_defects": 58, "by_their_bonds_alone": 28, "in_the_pure_crystal": 33}}}, "lowest_resonance": {"frequency_THz": 2.3}, "the_guest's_neighbours": [{"to": "4 Si", "distance_Å": 2.47, "stretching_constant_eV_per_Å2": 3.8}, {"to": "6 Ge", "distance_Å": 2.83, "stretching_constant_eV_per_Å2": 1.6}], "principal_stiffnesses_against_moving_that_atom_alone_eV_per_Å2": {"Zn": [5.8, 5.8, 5.8]}}, "HSE06": {"mean_conductivity_at_300_K_W_per_m_K": {"pure": 133, "1e17 per cm³": 133, "1e18 per cm³": 127, "1e19 per cm³": 101, "1e20 per cm³": 53.7, "1e21 per cm³": 22.7}, "defects_per_cm3_that_lower_it_by": {"a tenth": 2.6e+18, "half": 5.2e+19}, "with_1e20_defects_per_cm3": {"fall_at_300_K_percent": 60, "added_thermal_resistivity_at_300_K_m_K_per_kW": 11, "conductivity_at_300_K_with_part_of_the_scattering_W_per_m_K": {"the change of the bonds alone, as if the guest had no mass": 80.1}, "other_conductivities_W_per_m_K": {"at 200 K": {"pure": 203, "with_defects": 77.5}, "at 400 K": {"pure": 99.5, "with_defects": 43.0}, "at 600 K": {"pure": 64.4, "with_defects": 31.9}, "with boundaries that limit free paths to 20 nm, at 300 K": {"pure": 10.7, "with_defects": 7.94}, "with boundaries that limit free paths to 100 nm, at 300 K": {"pure": 30.5, "with_defects": 16.0}, "with boundaries that limit free paths to 1000 nm, at 300 K": {"pure": 75.5, "with_defects": 28.2}}, "below_which_half_of_the_heat_is_carried_by_relaxation_times_at_300_K": {"frequency_THz": {"pure": 2.2}, "free_path_nm": {"pure": 810}}, "mean_scattering_rates_of_phonons_at_300_K_per_ns": {"0.5 THz": {"by_the_defects": 0.018, "by_their_bonds_alone": 0.0093, "in_the_pure_crystal": 0.68}, "1 THz": {"by_the_defects": 0.38, "by_their_bonds_alone": 0.15, "in_the_pure_crystal": 1.9}, "1.5 THz": {"by_the_defects": 3.6, "by_their_bonds_alone": 0.83, "in_the_pure_crystal": 2.6}, "2 THz": {"by_the_defects": 55, "by_their_bonds_alone": 4.4, "in_the_pure_crystal": 3.8}, "3 THz": {"by_the_defects": 75, "by_their_bonds_alone": 42, "in_the_pure_crystal": 22}, "4 THz": {"by_the_defects": 59, "by_their_bonds_alone": 32, "in_the_pure_crystal": 30}}}, "lowest_resonance": {"frequency_THz": 2.3}, "the_guest's_neighbours": [{"to": "4 Si", "distance_Å": 2.48, "stretching_constant_eV_per_Å2": 3.9}, {"to": "6 Ge", "distance_Å": 2.82, "stretching_constant_eV_per_Å2": 1.7}], "principal_stiffnesses_against_moving_that_atom_alone_eV_per_Å2": {"Zn": [6.0, 6.0, 6.0]}}, "PBEsol": {"mean_conductivity_at_300_K_W_per_m_K": {"pure": 107, "1e17 per cm³": 107, "1e18 per cm³": 103, "1e19 per cm³": 84.0, "1e20 per cm³": 47.0, "1e21 per cm³": 19.9}, "defects_per_cm3_that_lower_it_by": {"a tenth": 3.1e+18, "half": 6.6e+19}, "with_1e20_defects_per_cm3": {"fall_at_300_K_percent": 56, "added_thermal_resistivity_at_300_K_m_K_per_kW": 12, "conductivity_at_300_K_with_part_of_the_scattering_W_per_m_K": {"the change of the bonds alone, as if the guest had no mass": 66.9}, "other_conductivities_W_per_m_K": {"at 200 K": {"pure": 168, "with_defects": 67.4}, "at 400 K": {"pure": 77.5, "with_defects": 37.2}, "at 600 K": {"pure": 48.1, "with_defects": 26.9}, "with boundaries that limit free paths to 20 nm, at 300 K": {"pure": 9.7, "with_defects": 7.39}, "with boundaries that limit free paths to 100 nm, at 300 K": {"pure": 26.1, "with_defects": 14.7}, "with boundaries that limit free paths to 1000 nm, at 300 K": {"pure": 61.0, "with_defects": 25.5}}, "below_which_half_of_the_heat_is_carried_by_relaxation_times_at_300_K": {"frequency_THz": {"pure": 1.9}, "free_path_nm": {"pure": 840}}, "mean_scattering_rates_of_phonons_at_300_K_per_ns": {"0.5 THz": {"by_the_defects": 0.025, "by_their_bonds_alone": 0.014, "in_the_pure_crystal": 0.9}, "1 THz": {"by_the_defects": 0.56, "by_their_bonds_alone": 0.22, "in_the_pure_crystal": 2.1}, "1.5 THz": {"by_the_defects": 6.9, "by_their_bonds_alone": 1.4, "in_the_pure_crystal": 2.7}, "2 THz": {"by_the_defects": 130, "by_their_bonds_alone": 18, "in_the_pure_crystal": 7.5}, "3 THz": {"by_the_defects": 55, "by_their_bonds_alone": 41, "in_the_pure_crystal": 34}, "4 THz": {"by_the_defects": 46, "by_their_bonds_alone": 28, "in_the_pure_crystal": 35}}}, "lowest_resonance": {"frequency_THz": 4.4}, "the_guest's_neighbours": [{"to": "4 Si", "distance_Å": 2.48, "stretching_constant_eV_per_Å2": 3.6}, {"to": "6 Ge", "distance_Å": 2.83, "stretching_constant_eV_per_Å2": 1.5}], "principal_stiffnesses_against_moving_that_atom_alone_eV_per_Å2": {"Zn": [5.5, 5.5, 5.5]}}}, "agreement": "At 300 K, 1e20 of these defects per cm³ lower the mean conductivity by 61% in r²SCAN, 60% in HSE06 and 56% in PBEsol. So the methods agree closely on the added resistivity, whose largest value is 1.09 times the smallest. The lowest resonance is at 2.3 THz in r²SCAN, 2.3 THz in HSE06 and 4.4 THz in PBEsol.", "structure": {"host": {"cell_in_Å": {"r²SCAN": {"a": 5.553}, "HSE06": {"a": 5.546}, "PBEsol": {"a": 5.56}}, "sites_in_r²SCAN": [["Ge", "4a", 0.0, 0.0, 0.0], ["Si", "4c", 0.25, 0.25, 0.25]], "starting_structure": "a calculated one from the Materials Project"}, "the_guest's_place_in_r²SCAN_as_fractions_of_the_cell": [0.999, 0.999, 0.501], "nearby_atoms_in_r²SCAN_in_Å_from_the_guest_with_x_along_a_and_y_in_the_plane_of_a_and_b": [["Zn", 0.0, 0.0, 0.0], ["Si", -1.42, 1.43, 1.42], ["Si", 1.43, -1.42, 1.42], ["Si", -1.42, -1.42, -1.43], ["Si", 1.43, 1.43, -1.43], ["Ge", 0.01, 0.01, 2.83], ["Ge", -2.83, 0.01, -0.01], ["Ge", 0.01, -2.83, -0.01], ["Ge", 0.0, 2.84, 0.0], ["Ge", 2.84, 0.0, 0.0], ["Ge", 0.0, 0.0, -2.84]]}, "notes": {"on all the methods": ["These values are for this defect alone, spread at random, with no clusters or precipitates. The higher concentrations may be far more than the crystal can dissolve.", "Spin–orbit coupling is left out.", "In r²SCAN, the added resistivity at 1e20 per cm³ changes by 1.3% without the finest mesh of wavevectors, by relaxation times.", "In the small supercell, one k-point leaves a force of up to 0.18 eV/Å in r²SCAN on the structure that was relaxed with several. So the defect feels its periodic images strongly there, and the other methods' differences from r²SCAN are less sure.", "The real material's atoms are disordered, which scatters phonons strongly. This ordered model conducts much better, so a defect lowers its conductivity by a larger share.", "The pure crystal's own force constants and scattering rates were calculated once beforehand, in 105 core-hours, which the runs below leave out."]}, "run_times": ["r²SCAN relaxation in VASP, 3 runs (65 to 217 atoms): 372 to 1,604 s each on 32 vCPUs (AMD EPYC, Intel Xeon).", "r²SCAN relaxation in VASP (65 atoms): 200 s on 16 vCPUs (AMD EPYC).", "r²SCAN force constants in VASP (65 atoms): 540 s on 16 vCPUs (AMD EPYC).", "the change in the force constants, and the supercell's stability, 4 runs: 1 to 3 s each on 4 vCPUs (AMD EPYC, Intel Xeon).", "r²SCAN force constants in VASP, 3 runs (217 atoms): 1,063 to 1,694 s each on 32 vCPUs (AMD EPYC).", "the T-matrix, and the Boltzmann equation in phono3py, 3 runs: 322 to 479 s each on 16 vCPUs (AMD EPYC, Intel Xeon).", "the scattering's phase shifts, for any resonances, 3 runs: 90 to 91 s each on 16 vCPUs (AMD EPYC).", "HSE06 relaxation in VASP (65 atoms): 566 s on 16 vCPUs (AMD EPYC).", "HSE06 force constants in VASP (65 atoms): 1,913 s on 16 vCPUs (Intel Xeon).", "PBEsol relaxation in VASP (65 atoms): 65 s on 16 vCPUs (AMD EPYC).", "PBEsol force constants in VASP (65 atoms): 198 s on 16 vCPUs (AMD EPYC)."]}